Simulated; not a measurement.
{"step": "CH2C(CH2)O* + O* → CH2C(CH)O* + OH*", "face": "Ru(10-15)", "about": "Part of a network of reactions for the thermal atomic layer deposition of Ru on itself. The slab was cut from the crystal at rev-vdW-DF2's lattice (a = 2.711, c = 4.276 Å), and is 7.2 Å thick, with its lowest 50% of atoms held. It has narrow (0001) terraces, between steps of both close-packed sorts. In rev-vdW-DF2's tests of this slab with Cl, CO and an adatom, a finer k-mesh than the energies' moved an energy of adsorption by up to 0.01 eV (0.6%), a wider cell (where the site was the same) by 0.01 eV (0.6%), and more held layers by 0.13 eV (7.0%), where the percentages are of those energies' mean size.", "method": "Plane-wave PAW DFT in our DFT code. rev-vdW-DF2 made the structures and vibrations, from starts that learned potentials proposed, and r²SCAN+rVV10, optB88-vdW and RPBE are single points on those structures. optB88-vdW is close kin to rev-vdW-DF2, so their agreement shows little, and RPBE has no dispersion, so it binds large fragments too weakly. A star marks what is adsorbed. Each fragment is alone in its cell on a clean face, where a film that grows is crowded and rough. Energies are electronic, with no zero-point energy unless they say so. The slab is Ru80, with its lowest 40 atoms held, in a cell of 1.35 nm² by 22.5 Å, with a dipole correction. Its k-mesh is 2×2 shifted for structures and 3×3 for energies, which are extrapolated from a Gaussian smearing of 0.2 eV. Each energy had a search for lower electronic states. rev-vdW-DF2's also tested for a magnet, and the other methods have spin only where it found one. Wavenumbers are with the slab held still, so by the reduced mass the stretch of a bond to one of its atoms is too low, by up to about half where that atom is much the lighter. Reactants and products are each at their lowest found, and apart, from runs that aren't among those timed here. Atoms count as bonded within 1.22 times the sum of their covalent radii plus 0.1 Å, and hollows of different stacking aren't told apart.", "search": "The learned potential PET-MAD began 18 scans and 40 guesses with the bonds half made, and refined the lowest, which it also tried at 24 other places. Another learned potential climbed from 32 copies of the lowest tops. DFT tried 4 of the lowest paths, and a lower one may exist. Moves between sites and conformers are taken to be faster than the step. One calculator jumped between all these structures, which is the likely cause of any warning on its trajectory's energy.", "known_errors": ["Against 15 barriers of small molecules on Ru, Rh, Ir and NiAl, derived from measurements (three are those of functionals that match molecular beams, one of them RPBE), the mean absolute error was 0.41 eV (46% of the mean size) in rev-vdW-DF2, 0.50 (55%) in r²SCAN+rVV10, 0.35 (39%) in optB88-vdW and 0.16 (18%) in RPBE. On average rev-vdW-DF2 put the 7 from the gas 0.56 eV (77%) too low, the 5 splittings on the surface 0.29 eV (31%) too low and the 3 recombinations 0.28 eV (22%) too high. In rev-vdW-DF2, 29 differences between them of over 0.2 eV (0.87 on average) were 58% off, and 86% had the right sign. So rev-vdW-DF2 missed our pass mark (0.2 eV and 25%, with differences under 50% off and 85% right in sign). RPBE met it. Trends between faces are barely tested. No measured case had a halogen, a precursor or a large ligand, or was on Mo or a silicide.", "A random 162 steps were searched again on PET-MAD alone, about three times as hard and from another seed. In rev-vdW-DF2 its top was over 0.1 eV lower (about 14% of a typical barrier) in 24, and that much higher in 11. Only 10 of the lower ones were converged saddles that lead to the products, and those were at most 0.5 eV lower.", "As a test of the program alone, VASP made r²SCAN+rVV10 single points on the same structures for 1099 steps of smaller fragments without spin. Its barriers differed from our DFT code's by a mean 0.004 eV (0.6% of their mean size), and by at most 0.03."], "outcome": "The top is a saddle that was converged on DFT's forces, with a negative curvature along its mode. DFT relaxations from its two sides gave the structures before and after it. Those could stop at 0.05 eV/Å, so either may be a shelf and no true minimum.", "top_above_the_reactants_eV": {"rev-vdW-DF2": 1.71, "r²SCAN+rVV10": 1.78, "optB88-vdW": 1.77, "RPBE": 1.87, "range": "0.16 eV, 9% of their mean size (0.07 eV without RPBE)"}, "reaction_energy_eV": {"rev-vdW-DF2": 0.23, "r²SCAN+rVV10": 0.18, "optB88-vdW": 0.4, "RPBE": 0.41, "range": "0.23 eV, 75% of their mean size (0.22 eV without RPBE)", "signs": "agree"}, "rates": {"about": "By transition-state theory, at kT/h over the highest in free energy of the top and the two sides, with no tunnelling, diffusion or count of equivalent paths. Where two fragments meet, a constant is per site, and is to be multiplied by both coverages. The adsorbate's atoms vibrate harmonically on a rigid slab, with imaginary modes and those under 50 cm⁻¹ raised to that, which understates the entropy of what is loosely bound.", "°C": [200, 300, 400], "forward": {"rev-vdW-DF2_zero_point_change_to_the_top_eV": -0.2, "rev-vdW-DF2_prefactor_over_the_top_at_300_°C_per_s": "7.3e+12", "log10_rate_constant_per_s": {"rev-vdW-DF2": [-3.2, -0.4, 1.7], "r²SCAN+rVV10": [-4.1, -1.1, 1.1], "optB88-vdW": [-3.9, -0.9, 1.2], "RPBE": [-5.0, -1.8, 0.4], "range": [1.8, 1.4, 1.3], "range_without_RPBE": [0.9, 0.7, 0.6]}}, "backward": {"rev-vdW-DF2_zero_point_change_to_the_top_eV": -0.09, "rev-vdW-DF2_prefactor_over_the_top_at_300_°C_per_s": "4.2e+12", "log10_rate_constant_per_s": {"rev-vdW-DF2": [-2.1, 0.5, 2.3], "r²SCAN+rVV10": [-3.5, -0.7, 1.3], "optB88-vdW": [-1.1, 1.3, 3.0], "RPBE": [-2.1, 0.5, 2.3], "range": [2.4, 2.0, 1.7], "range_without_RPBE": [2.4, 2.0, 1.7]}}}, "in_rev-vdW-DF2": {"apart": {"CH2C(CH2)O*": "C to 1 Ru (×2); O to 1 Ru", "O*": "O to 2 Ru", "CH2C(CH)O*": "C to 3 Ru; H to 1 Ru; C to 2 Ru; C to 1 Ru; O to 1 Ru", "OH*": "O to 2 Ru"}, "along_the_path": {"before": {"eV_against_the_top_on_the_structures_mesh": -1.49, "parting_C1–H3_Å": 1.09, "forming_H3–O9_Å": 3.27, "bonded": "C to 1 Ru (×2); O to 1 Ru; O to 2 Ru"}, "top": {"eV_against_the_top_on_the_structures_mesh": 0.0, "parting_C1–H3_Å": 1.55, "forming_H3–O9_Å": 1.16, "bonded": "C to 1 Ru (×3); O to 1 Ru; O to 2 Ru"}, "after": {"eV_against_the_top_on_the_structures_mesh": -0.44, "parting_C1–H3_Å": 2.63, "forming_H3–O9_Å": 0.98, "bonded": "C to 1 Ru (×3); O to 1 Ru; O to 2 Ru"}}, "at_the_top": {"bonds_to_the_slab_Å": {"C1–Ru(s)": [2.07], "C4–Ru(s)": [2.47], "C5–Ru(s)": [2.17], "O8–Ru(s)": [2.0], "O9–Ru(s)": [2.03, 2.04]}, "own_bonds_Å": {"C1–H2": 1.12, "C1–C4": 1.46, "C4–C5": 1.46, "C5–H6": 1.1, "C5–H7": 1.09, "C4–O8": 1.34, "H3–O9": 1.16}, "bader_charge_e": -1.42, "bader_charges_e": {"C1": -0.38, "H2": 0.03, "H3": 0.48, "C4": 0.54, "C5": -0.17, "H6": 0.05, "H7": 0.04, "O8": -1.02, "O9": -0.98}, "work_function_eV": {"clean": 4.87, "with_it": 4.97}, "d_band_centre_of_the_bonded_atoms_when_clean_eV": -1.38, "largest_move_of_a_slab_atom_Å": 0.09, "wavenumbers_cm-1": "1229i 120 140 162 253 310 356 391 455 468 511 547 629 671 721 856 918 978 1018 1069 1201 1231 1252 1391 2787 2961 3054", "structure_Å": "C1 0.00 0.00 1.09; H2 0.38 -1.03 1.30; H3 1.39 0.68 1.12; C4 -1.33 0.22 1.63; C5 -1.93 1.52 1.91; H6 -2.76 1.47 2.63; H7 -1.22 2.33 2.10; O8 -2.10 -0.86 1.85; O9 2.53 0.90 1.04; Ru(s) -0.78 0.52 -0.76; Ru(s) -3.04 1.70 0.05; Ru(s) -2.87 -1.06 0.01; Ru(s) 3.43 2.35 -0.09; Ru(s) 3.73 -0.29 -0.09"}}, "run_times": ["a search for a fragment's poses with the learned potential PET-MAD (88 atoms): 736 s on 16 vCPUs (Intel Xeon).", "a search for a step's saddles with the learned potential PET-MAD (89 atoms): 692 s on 16 vCPUs (Intel Xeon).", "rev-vdW-DF2 search for a saddle and its ends in our DFT code, with the learned potential PET-MAD choosing the steps, 2 runs (89 atoms): 710 to 2,377 s each on 16 vCPUs (AMD EPYC, Intel Xeon).", "rev-vdW-DF2 relaxation of a slab in our DFT code (80 atoms): 45 s on 16 vCPUs (AMD EPYC).", "rev-vdW-DF2 single point on a slab in our DFT code, with a search for lower electronic states, 3 runs (80 to 89 atoms): 29 to 1,491 s each on 16 vCPUs (AMD EPYC, Intel Xeon).", "r²SCAN+rVV10 single point on a slab in our DFT code, with a search for lower electronic states, 2 runs (80 to 89 atoms): 156 to 251 s each on 16 vCPUs (AMD EPYC).", "optB88-vdW single point on a slab in our DFT code, with a search for lower electronic states, 2 runs (80 to 89 atoms): 54 to 65 s each on 16 vCPUs (AMD EPYC).", "RPBE single point on a slab in our DFT code, with a search for lower electronic states, 2 runs (80 to 89 atoms): 37 to 53 s each on 16 vCPUs (AMD EPYC).", "searches for saddles and their ends with a learned potential, and not DFT (89 atoms): 15 s on one shared H100.", "rev-vdW-DF2 force constants of an adsorbate by finite differences in our DFT code, 2 runs (89 atoms): 598 to 1,507 s each on 16 vCPUs (AMD EPYC, Intel Xeon)."]}